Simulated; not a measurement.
{"material": "amorphous SiO₂/largely crystalline HfO₂ with an oxide layer of 50% La and 50% Ra", "family": "dipole layers between amorphous silica and largely crystalline hafnia", "design": {"dopant": "La", "codopant": "Ra", "share": 50}, "added_cations_1e14_per_cm2": {"La": 3.63, "Ra": 3.63}, "method": "Learned potentials made this structure. NEP89 quenched the two films, and PET-MAD relaxed them, and then, with every mass set to 25 u, melted the middle of the stack at 5000 K, held it at 3200 K for 4.5 ps, cooled it to 1400 K in 9 ps and then to 100 K, and relaxed it. r²SCAN at 500 eV (PAW, Γ point, dipole correction) then relaxed it for up to 12 steps, towards 0.12 eV/Å. Atoms tagged 0 stayed where the potentials put them, and those tagged 2 moved as one body. The undoped stacks' and crystalline oxides' values were calculated beforehand in the DFT code, with the same PAW files. A threshold shift is the vacuum step of a blank, which is the same stack with a layer of HfO₂, less this stack's.", "check_against_measurements": "This method missed its check: for six elements, differences between mean shifts were 0.32 V off, where 0.25 was allowed and predicting no change gives 0.44. That supports a large change's direction, and not its size. The other quantities are unchecked. No measured shift was compared for Ra.", "limits": "There is no silicon channel, gate metal or fixed charge, and the layer was put at the interface by hand. The potentials have no explicit long-range electrostatics. PET-MAD's energies favour large dipoles more than r²SCAN's do, so it probably exaggerates differences between layers. The slab's free faces can set its gap. The melt's height is fixed by an assumed volume for each oxide, which the added thickness mostly repeats.", "note": "This is one small glass. Its step scatters from glass to glass by 0.6 to 1.2 V, depending on the layer, so only the mean of many is a prediction. A state's shares are as the DFT code divides it among the atoms, and another division would give other shares.", "zero_of_the_shifts": "The blank only adds HfO₂ to HfO₂, which should shift nothing, yet its vacuum step lies 0.26 ± 0.05 V from that of the stack with no layer, for an unknown cause. So the zero of these shifts is unsure by about that much, and those from the blank were mostly more negative than the measured ones.", "threshold_shift_of_all_cells_V": {"mean": -1.103, "standard_error": 0.084, "cells": 127, "mean_from_the_stack_with_no_layer": -0.842}, "r2SCAN": {"vacuum_step_hafnia_less_silica_eV": 2.752, "slab_gap_eV": 1.461, "highest_filled_state_shares": {"Si": 0.0, "O": 0.95, "Hf": 0.05, "La": 0.0, "Ra": 0.0}, "lowest_empty_state_shares": {"Si": 0.31, "O": 0.68, "Hf": 0.0, "La": 0.01, "Ra": 0.0}, "threshold_shift_V": -3.603, "largest_force_left_eV_per_angstrom": 1.205, "dopants": {"La": {"effective_coordination_number": 4.5, "oxygen_bond_angstrom": 2.346, "share_of_its_oxygens_on_Si": 0.44, "share_of_its_oxygens_on_Hf": 0.61}, "Ra": {"effective_coordination_number": 6.64, "oxygen_bond_angstrom": 2.815, "share_of_its_oxygens_on_Si": 0.36, "share_of_its_oxygens_on_Hf": 0.79}}, "Si_O_Si_bridges": 40, "oxygens_on_one_Si": 15, "O_O_bonds": 0}, "structure_from_the_learned_potentials": {"cell_angstrom": [10.5, 10.5, 30.0], "elements": "Si O Si O O O O O O Si O O O O Si Si O Si O Si O O O O Si O Si Si O O Si O O Si Si Si O O O Si O Si O O O Si Si Si Si O O O O O O O O O O O Si Si O O Si O O Si O O O O O O O Hf Hf O O Hf O O O Hf O O Hf O Hf O O Hf O Hf O O Hf Hf O O Hf O O Hf O O O O Hf Hf Hf O O O O O Hf O Hf O O O O O O O O Hf Hf O O O Hf Hf Hf O O O O O O Hf Hf O La O Ra O O O La O O O Ra O O La O Ra Ra La", "tags": "000101000011010100011110011110011111011001010010000110010001110111100011112121111121212121212111112212112121222211122122222112111221221212221222111111111111111111", "positions_angstrom": [[9.522, 5.212, 6.582], [1.116, 10.161, 7.792], [8.882, 2.516, 6.575], [10.354, 2.462, 14.277], [2.77, 6.05, 5.749], [6.508, 7.8, 15.868], [8.828, 3.955, 5.798], [6.67, 3.954, 9.148], [2.35, 8.626, 5.867], [1.227, 9.735, 6.203], [1.136, 6.85, 13.696], [9.243, 7.109, 12.334], [7.623, 1.512, 6.308], [4.208, 8.382, 10.158], [9.323, 7.994, 6.522], [3.229, 4.449, 9.33], [2.025, 3.406, 5.487], [4.542, 7.228, 9.032], [2.175, 1.933, 7.538], [0.493, 3.548, 13.302], [9.997, 9.812, 9.846], [9.542, 8.914, 16.961], [2.021, 4.02, 13.527], [5.944, 7.46, 8.214], [6.15, 8.318, 6.834], [2.746, 0.168, 9.635], [10.156, 10.314, 17.582], [0.311, 8.788, 8.965], [0.648, 1.882, 9.494], [8.635, 5.38, 7.95], [1.447, 2.0, 6.08], [8.035, 0.816, 10.862], [5.922, 2.224, 11.098], [6.856, 1.185, 11.987], [7.951, 8.115, 12.253], [0.402, 3.316, 10.292], [1.71, 0.561, 5.36], [4.164, 3.173, 9.607], [5.995, 10.418, 12.442], [3.375, 7.465, 6.318], [9.518, 6.581, 5.739], [3.037, 9.397, 13.608], [7.717, 8.217, 6.414], [4.103, 5.804, 9.781], [3.365, 7.484, 7.943], [2.111, 4.739, 6.463], [10.08, 6.491, 13.635], [8.258, 4.146, 8.925], [6.875, 0.624, 7.474], [3.033, 4.495, 7.759], [9.944, 7.774, 8.028], [6.556, 7.505, 12.778], [2.622, 9.502, 11.996], [5.924, 9.937, 6.926], [8.842, 2.826, 8.173], [8.169, 9.272, 13.375], [4.935, 7.755, 5.862], [0.576, 4.932, 6.962], [10.242, 9.147, 5.833], [1.597, 8.322, 9.783], [8.37, 10.063, 9.933], [5.705, 2.68, 9.579], [5.98, 1.523, 8.466], [7.86, 8.704, 10.67], [2.847, 9.24, 10.443], [9.466, 4.119, 10.082], [1.278, 10.242, 17.294], [1.67, 0.915, 8.69], [10.326, 1.927, 6.203], [8.086, 10.448, 8.319], [1.765, 4.295, 10.054], [9.975, 4.849, 13.374], [7.514, 2.035, 13.17], [0.482, 4.153, 20.721], [1.586, 4.751, 24.636], [3.495, 7.615, 20.45], [8.592, 6.196, 23.106], [2.568, 2.029, 15.602], [3.83, 7.143, 18.522], [9.802, 5.425, 19.441], [1.232, 5.241, 18.322], [2.01, 8.969, 20.272], [6.834, 2.36, 22.63], [10.482, 9.008, 20.574], [1.58, 2.307, 24.573], [6.614, 9.872, 18.015], [3.335, 3.603, 24.212], [2.158, 6.172, 20.844], [6.836, 3.61, 24.216], [9.14, 3.513, 19.179], [5.089, 10.001, 24.632], [6.097, 1.185, 16.966], [10.333, 7.603, 22.615], [2.225, 4.397, 19.804], [8.181, 9.021, 20.562], [5.361, 8.801, 19.946], [8.308, 7.364, 16.789], [5.365, 8.299, 17.738], [6.839, 10.33, 22.819], [8.592, 10.008, 24.63], [6.955, 0.163, 19.984], [3.339, 5.074, 22.82], [4.218, 0.886, 17.516], [6.928, 7.454, 20.475], [10.336, 10.329, 22.809], [6.878, 1.757, 18.678], [3.334, 2.353, 22.624], [1.274, 0.931, 21.063], [5.09, 0.944, 23.11], [10.339, 8.856, 24.198], [1.587, 0.941, 23.098], [10.328, 2.357, 22.619], [4.07, 0.051, 14.193], [3.968, 8.944, 16.462], [8.372, 6.012, 20.851], [8.588, 2.315, 24.582], [5.09, 6.192, 23.109], [4.713, 4.754, 13.484], [3.341, 8.855, 24.202], [6.85, 7.608, 22.624], [3.343, 7.601, 22.62], [3.341, 10.326, 22.812], [5.083, 4.753, 24.64], [9.141, 5.734, 17.517], [6.977, 7.1, 18.423], [1.589, 7.56, 24.568], [5.349, 0.92, 20.913], [5.97, 9.124, 14.112], [10.288, 2.246, 20.394], [8.599, 7.564, 24.581], [6.838, 5.08, 22.827], [9.465, 1.021, 16.771], [8.587, 0.948, 23.104], [1.588, 6.187, 23.102], [2.854, 0.158, 16.144], [5.082, 2.31, 24.586], [8.519, 1.203, 20.961], [5.094, 7.56, 24.579], [8.588, 4.758, 24.637], [10.338, 5.074, 22.816], [10.308, 7.476, 19.456], [6.844, 8.858, 24.208], [10.335, 3.604, 24.208], [1.59, 10.001, 24.623], [4.101, 2.596, 14.128], [1.793, 9.58, 14.596], [0.39, 3.304, 16.756], [3.874, 3.356, 19.727], [5.201, 6.356, 20.999], [9.184, 6.752, 14.976], [3.208, 1.087, 19.818], [1.384, 2.494, 19.014], [5.824, 2.762, 15.723], [0.422, 2.88, 11.815], [6.38, 3.698, 20.29], [4.022, 8.096, 13.698], [6.736, 0.057, 15.326], [8.956, 0.61, 14.523], [10.04, 10.456, 19.182], [7.168, 4.592, 14.246], [1.663, 7.412, 16.912], [3.17, 6.04, 12.78]]}, "structure_after_r2SCAN": {"cell_angstrom": [10.5, 10.5, 30.0], "elements": "Si O Si O O O O O O Si O O O O Si Si O Si O Si O O O O Si O Si Si O O Si O O Si Si Si O O O Si O Si O O O Si Si Si Si O O O O O O O O O O O Si Si O O Si O O Si O O O O O O O Hf Hf O O Hf O O O Hf O O Hf O Hf O O Hf O Hf O O Hf Hf O O Hf O O Hf O O O O Hf Hf Hf O O O O O Hf O Hf O O O O O O O O Hf Hf O O O Hf Hf Hf O O O O O O Hf Hf O La O Ra O O O La O O O Ra O O La O Ra Ra La", "tags": "000101000011010100011110011110011111011001010010000110010001110111100011112121111121212121212111112212112121222211122122222112111221221212221222111111111111111111", "positions_angstrom": [[9.522, 5.212, 6.582], [1.116, 10.161, 7.792], [8.882, 2.516, 6.575], [10.486, 2.906, 14.296], [2.77, 6.05, 5.749], [6.94, 7.929, 15.809], [8.828, 3.955, 5.798], [6.67, 3.954, 9.148], [2.35, 8.626, 5.867], [1.227, 9.735, 6.203], [1.488, 7.06, 13.459], [9.599, 7.395, 12.116], [7.623, 1.512, 6.308], [4.195, 8.371, 10.15], [9.323, 7.994, 6.522], [3.232, 4.428, 9.332], [2.025, 3.406, 5.487], [4.542, 7.228, 9.032], [2.175, 1.933, 7.538], [0.708, 3.781, 13.183], [10.07, 9.932, 9.786], [10.044, 9.138, 16.841], [2.275, 4.149, 13.302], [5.944, 7.46, 8.214], [6.15, 8.318, 6.834], [2.778, 0.154, 9.571], [10.681, 10.531, 17.449], [0.281, 8.769, 9.021], [0.657, 1.901, 9.467], [8.635, 5.38, 7.95], [1.447, 2.0, 6.08], [8.095, 1.063, 10.662], [5.916, 2.219, 11.129], [7.078, 1.327, 11.972], [8.408, 8.518, 12.222], [0.415, 3.322, 10.3], [1.71, 0.561, 5.36], [4.174, 3.161, 9.594], [6.402, 10.508, 12.521], [3.375, 7.465, 6.318], [9.518, 6.581, 5.739], [3.218, 9.518, 13.52], [7.717, 8.217, 6.414], [4.127, 5.792, 9.743], [3.365, 7.484, 7.943], [2.111, 4.739, 6.463], [10.421, 6.742, 13.402], [8.258, 4.146, 8.925], [6.875, 0.624, 7.474], [3.033, 4.495, 7.759], [9.944, 7.774, 8.028], [7.149, 7.945, 13.032], [2.611, 9.582, 11.953], [5.924, 9.937, 6.926], [8.842, 2.826, 8.173], [9.116, 9.797, 12.775], [4.935, 7.755, 5.862], [0.576, 4.932, 6.962], [10.242, 9.147, 5.833], [1.601, 8.316, 9.774], [8.437, 10.2, 9.929], [5.722, 2.665, 9.616], [5.98, 1.523, 8.466], [7.931, 8.837, 10.604], [2.843, 9.257, 10.435], [9.479, 4.118, 10.06], [1.814, 10.419, 17.238], [1.67, 0.915, 8.69], [10.326, 1.927, 6.203], [8.086, 10.448, 8.319], [1.754, 4.313, 9.991], [10.278, 5.131, 13.007], [7.776, 2.31, 13.004], [1.065, 4.482, 20.634], [2.135, 5.078, 24.515], [4.028, 7.943, 20.328], [9.14, 6.523, 22.985], [2.973, 2.205, 15.493], [4.274, 7.62, 18.322], [10.427, 5.764, 19.378], [1.816, 5.507, 18.222], [2.569, 9.307, 20.233], [7.383, 2.687, 22.509], [11.046, 9.372, 20.479], [2.128, 2.634, 24.452], [7.191, 10.145, 17.873], [3.884, 3.93, 24.091], [2.733, 6.475, 20.693], [7.385, 3.937, 24.096], [9.718, 3.862, 19.078], [5.638, 10.328, 24.512], [6.545, 1.401, 16.882], [10.882, 7.93, 22.494], [2.814, 4.668, 19.684], [8.717, 9.341, 20.455], [5.917, 9.102, 19.801], [8.812, 7.608, 16.674], [5.911, 8.586, 17.644], [7.388, 10.657, 22.698], [9.141, 10.335, 24.509], [7.54, 0.494, 19.863], [3.888, 5.401, 22.7], [4.677, 0.99, 17.439], [7.471, 7.773, 20.381], [10.885, 10.656, 22.688], [7.391, 2.059, 18.492], [3.883, 2.68, 22.504], [1.772, 1.201, 20.947], [5.638, 1.271, 22.989], [10.888, 9.184, 24.078], [2.136, 1.268, 22.977], [10.877, 2.684, 22.498], [4.212, 0.268, 13.919], [4.779, 9.295, 16.0], [8.936, 6.35, 20.715], [9.136, 2.642, 24.461], [5.638, 6.519, 22.988], [5.047, 4.946, 13.352], [3.89, 9.182, 24.082], [7.398, 7.935, 22.503], [3.892, 7.928, 22.499], [3.89, 10.653, 22.691], [5.632, 5.08, 24.52], [9.763, 6.084, 17.403], [7.493, 7.393, 18.304], [2.138, 7.887, 24.447], [5.932, 1.217, 20.788], [6.087, 9.254, 14.32], [10.854, 2.594, 20.303], [9.148, 7.891, 24.46], [7.387, 5.407, 22.706], [10.012, 1.198, 16.572], [9.136, 1.275, 22.983], [2.137, 6.514, 22.981], [3.311, 0.374, 16.034], [5.631, 2.637, 24.465], [9.07, 1.547, 20.823], [5.643, 7.888, 24.458], [9.137, 5.085, 24.516], [10.887, 5.401, 22.695], [10.906, 7.817, 19.362], [7.393, 9.185, 24.088], [10.884, 3.931, 24.087], [2.139, 10.328, 24.502], [4.505, 2.779, 13.994], [2.109, 9.655, 14.652], [0.789, 3.561, 16.74], [4.469, 3.646, 19.576], [5.735, 6.688, 20.866], [9.588, 7.005, 14.772], [3.769, 1.389, 19.76], [1.962, 2.796, 18.96], [6.184, 2.922, 15.572], [0.52, 2.883, 11.809], [7.006, 4.049, 20.196], [4.247, 8.252, 13.48], [7.153, 0.243, 15.196], [9.319, 0.855, 14.373], [10.53, 10.738, 19.036], [7.552, 4.913, 14.203], [2.029, 7.615, 16.773], [3.471, 6.171, 12.64]]}, "run_times": ["melt and quench of 2 cells with the learned potential PET-MAD, 64 runs (162 atoms): 2,928 to 5,736 s each on 4 vCPUs (AMD EPYC, Intel Xeon).", "r²SCAN relaxation, 128 runs (162 atoms): 255 to 2,929 s each on 16 vCPUs (AMD EPYC, Intel Xeon).", "HSE06 single point, 4 runs (162 atoms): 498 to 577 s each on 16 vCPUs (AMD EPYC)."]}